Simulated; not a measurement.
{"formula": "InTaO4", "space_group": "P2/c", "property": "point defect", "of": {"defect": "Sn on In's site"}, "method": {"name": "r²SCAN supercell at one k-point, searched from several starting structures in PBEsol, corrected for its size, and set against HSE06's band edges", "program": "VASP 6.6.1, with our DFT code for the band edges and the permittivity, and pydefect 0.10.1 for the correction", "known_error": "Twenty donors' levels were 0.15 eV from measured ones on average, but the seven deeper than 0.1 eV were 0.4 off and the worst 1.4; formation energies were 0.5 eV off for Schottky and Frenkel pairs, nearly all in halides, and a like calculation of neutral oxygen vacancies was 0.8 eV off."}, "notes": ["Charges from +1 to −1 were calculated, in a supercell of 96 atoms whose images lie 11.3 Å apart. There, at one mean-value k-point, away from Γ, VASP relaxed nine defect structures with PBEsol, and then, with r²SCAN, the best at each charge that the defect held. A relaxation stops, often at its first step in the second functional, once it is predicted to gain under 4 meV more in the first or 8 meV in the second, and that gain is counted. One that runs out of steps may have up to 50 meV left. The size correction (after Kumagai and Oba) uses a static permittivity of 15 to 21 by axis.", "Only the nearest neighbours are listed, so longer bonds may be left out. In such a compound of Ta, HSE06's gap may be too wide as well as too narrow, and the levels' depths err with it. The edges' error also passes into the formation energies of charged states, and of those with a shallow or localised carrier.", "The remaining notes are on the crystal's structure and ground state.", "In a wide-gap oxide of Ti, V, Nb, Ta, Mo or W, the gap in r²SCAN is typically 0 to 15% below the measured edge of absorption, by our tests."], "caution": "Some of these results are doubtful; see the notes after them.", "structure": {"cell": {"a": 4.842, "b": 5.799, "c": 5.168, "beta": 91.31}, "sites": [["In", "2e", 0, 0.1771, 0.25], ["Ta", "2f", 0.5, 0.6732, 0.25], ["O", "4g", 0.2404, 0.1202, 0.5993], ["O", "4g", 0.2856, 0.397, 0.0633]], "relaxed_in": "r²SCAN", "starting_structure": "a measured one from the Crystallography Open Database"}, "values": {"host_band_gap_eV": 5.3, "stable_charges": null, "transition_levels": [{"charges": "+1/0", "above_valence_band_eV": null, "below_conduction_band_eV": null}, {"charges": "0/-1", "above_valence_band_eV": null, "below_conduction_band_eV": null}], "formation_energy_with_fermi_level_at_valence_band_top_eV": {"+1": -3.35, "0": null, "-1": 5.25}, "formation_energy_with_fermi_level_in_mid_gap_eV": -0.7, "growth_for_these_energies": {"favours_the_defect": "most", "chemical_potentials_from_elements_at_0_K_eV": {"Sn": -0.51, "In": -1.15}, "in_equilibrium_with": ["solid SnO₂ from the Materials Project", "solid SnTa₂O₆ from the Materials Project"]}, "unpaired_electrons": {"+1": 0, "0": 1, "-1": 0}}, "ground_state": {"method": "r²SCAN", "program": "our DFT code", "energy_above_hull_meV_per_atom": 0, "magnetic_order": "none"}, "notes_on_the_results": {"notes": ["Aligned by the mean electrostatic potential, HSE06's valence-band top lies 0.74 eV below r²SCAN's, and its conduction-band bottom 0.31 eV above r²SCAN's, whose gap is 4.25 eV with the supercell's settings. These values leave out spin–orbit coupling, which hardly changes the ground state's gap. Unless it is said below, a deep level stays put while those edges move, so its depth changes by that edge's shift.", "The charges' crossing (+1/−1) lies 4.30 eV above the valence-band top.", "At a charge of +1, it has 6 O at 2.06 to 2.14 Å, where In had 6 O at 2.13 to 2.23 Å. At a charge of −1, it has 6 O at 2.27 to 2.38 Å, where In had 6 O at 2.13 to 2.23 Å. At a charge of 0 the defect has the localised electron. 38% of its orbital is on one Sn, with 14% in all on two O nearby. The Sn's 6 bonds to O, of 2.06 to 2.14 Å, lengthen by between 0.10 and 0.12 Å.", "The following capture's numbers are only for information, and aren't settled, since the energy of one of its two charges isn't. At a charge of 0 the defect can capture a hole from the valence-band top, which frees 4.29 eV. The atoms then move, by 1.8 amu^½ Å in mass-weighted distance, and give 1.14 eV to phonons, so the emission peaks at 3.15 eV. Of that relaxation, 0.31 eV is the correction for the cell's size, mostly for the ions' polarisation beyond it. The motion and its forces are only those within the cell. By the forces that set off that motion, the phonons' mean energy is 73 meV, and so the Huang–Rhys factor is 16. That makes the band 0.68 eV wide at half its height in the cold, and 0.72 eV at 300 K. The two states' parabolas cross 2.2 eV up, which is the classical barrier to capture without light. Any error in HSE06's gap passes into these energies.", "At a charge of 0 the electron is loosely trapped. In our tests such ones came out up to 1.1 eV deeper than in HSE06, so that charge's energy and levels aren't settled.", "These numbers aren't settled, and are only for information. The charges that came out stable are +1, 0 and −1. With the Fermi level at the valence-band top, the formation energy came out at 0.93 eV at a charge of 0. A localised carrier's energy is from an orbital of the distorted cell without it, and moves with its band edge from r²SCAN to HSE06. Counted from the valence-band top, the runs put the level (+1/0) at 4.29 eV and the level (0/−1) at 4.32 eV.", "O₂ is taken as no richer than at 1000 K and 1 bar, and all else is at 0 K. With the Fermi level less than 3.35 eV above the valence-band top, or less than 0.05 eV below the conduction-band bottom, its energy is below zero, so it would form until it had pushed the Fermi level back."]}, "run_times": {"this_property": ["Our DFT code, r²SCAN single point (12 atoms, 72 k-points): 6 s on 4 vCPUs (AMD EPYC 9R45).", "Our DFT code, HSE06 single point with band energies (12 atoms, 36 k-points, bands at 8 k-points): 49 s on 16 vCPUs (AMD EPYC).", "Our DFT code, r²SCAN single point with band energies (12 atoms, 128 k-points, bands at 4 k-points): 11 s on 4 vCPUs (AMD EPYC).", "Our DFT code, r²SCAN DFPT Γ-point phonons, permittivity and Born charges with their ground state (12 atoms, 72 k-points, further k-points of its own for the field's response): 18 s on 16 vCPUs (AMD EPYC).", "pydefect, finite-size charge corrections, 14 runs: 2 to 4 s each on 4 vCPUs, summing to 40 s.", "Its runs, timed or not, include those on the perfect crystal, and any on an element, but not those behind its hull of competing phases."]}}